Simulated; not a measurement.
{"formula": "WSeS", "space_group": "P-3m1", "property": "point defect", "of": {"defect": "S vacancy", "site": ["S", "2d", "1/3", "2/3", 0.9393]}, "method": {"name": "r²SCAN+rVV10 supercell at one k-point, searched from several starting structures in PBEsol, corrected for its size, and set against HSE06's band edges", "program": "VASP 6.6.1, with our DFT code for the band edges and the permittivity, and pydefect 0.10.1 for the correction", "known_error": "Seven anion vacancies' levels were 0.6 eV from measured ones on average; formation energies were 0.5 eV off for Schottky and Frenkel pairs, nearly all in halides, and a like calculation of neutral oxygen vacancies was 0.8 eV off."}, "notes": ["Charges from +2 to −2 were calculated, in a supercell of 108 atoms whose images lie 9.7 Å apart. There, at one mean-value k-point, away from Γ, VASP relaxed ten defect structures with PBEsol, and then, with r²SCAN+rVV10, the best at each charge that the defect held. A relaxation stops, often at its first step in the second functional, once it is predicted to gain under 4 meV more in the first or 8 meV in the second, and that gain is counted. One that runs out of steps may have up to 50 meV left. The size correction (after Kumagai and Oba) uses a static permittivity taken as 5.9 to 14.1 by axis. In our DFT code's perturbation theory with r²SCAN a polar vibration is too near zero in frequency to fix the permittivity, and that vibration is taken as real and very soft. Of two sites it is on the one that is lowest at a charge of +2, by 0.00 eV in PBEsol. Its other charges were started only there, and on another site its levels may differ.", "The remaining notes are on the crystal's structure and ground state.", "With spin–orbit coupling a gap in r²SCAN+rVV10 is usually too narrow, so it needn't be nearer the real one than the gap without."], "caution": "Some of these results are doubtful; see the notes after them.", "values": {"host_band_gap_eV": 1.18, "stable_charges": [0, -1, -2], "transition_levels": [{"charges": "0/-1", "above_valence_band_eV": 0.96, "below_conduction_band_eV": 0.22}, {"charges": "-1/-2", "above_valence_band_eV": 1.15, "below_conduction_band_eV": 0.03}], "formation_energy_with_fermi_level_at_valence_band_top_eV": {"0": 2.29, "-1": 3.25, "-2": 4.39}, "formation_energy_with_fermi_level_in_mid_gap_eV": 2.29, "growth_for_these_energies": {"favours_the_defect": "most", "chemical_potentials_from_elements_at_0_K_eV": {"S": -1.38}, "in_equilibrium_with": ["the phases into which the crystal would decompose, in its place", "elemental W", "solid WS₂ from the Materials Project"]}, "opposite_growth": {"chemical_potentials_from_elements_at_0_K_eV": {"S": -0.45}, "in_equilibrium_with": ["the phases into which the crystal would decompose, in its place", "elemental Se", "solid WS₂ from the Materials Project", "solid WSe₂ from the Materials Project"], "adds_to_formation_energy_eV": 0.92}, "unpaired_electrons": {"0": 0, "-1": 1, "-2": 0}, "capture_of_a_carrier": {"charge_before": -1, "captures": "hole", "zero_phonon_line_eV": 0.96, "relaxation_energy_eV": 0.1, "mean_phonon_energy_meV": 22, "huang_rhys_factor": 4.3, "classical_barrier_to_nonradiative_capture_eV": 1.94, "emission_peak_if_radiative_eV": 0.87, "emission_width_at_300_K_eV": 0.17}}, "structure": {"cell": {"a": 3.232, "c": 25.659}, "sites": [["W", "2d", "1/3", "2/3", 0.1207], ["W", "2d", "1/3", "2/3", 0.6293], ["Se", "2d", "1/3", "2/3", 0.3048], ["Se", "2d", "1/3", "2/3", 0.4365], ["S", "2d", "1/3", "2/3", 0.8191], ["S", "2d", "1/3", "2/3", 0.9393]], "relaxed_in": "r²SCAN+rVV10", "starting_structure": "a calculated one from the Alexandria database"}, "ground_state": {"method": "r²SCAN+rVV10", "program": "our DFT code", "energy_above_hull_meV_per_atom": 13, "magnetic_order": "none"}, "notes_on_the_results": {"notes": ["Aligned by the mean electrostatic potential, HSE06's valence-band top lies 0.21 eV below r²SCAN+rVV10's, and its conduction-band bottom 0.10 eV above r²SCAN+rVV10's, whose gap is 0.87 eV with the supercell's settings. These values leave out spin–orbit coupling, which narrows the ground state's gap by 0.11 eV. Unless it is said below, a deep level stays put while those edges move, so its depth changes by that edge's shift.", "At a charge of 0, its 3 nearest W (at first 2.42 Å away) move about 0.05 Å inwards. At a charge of −1, with one unpaired electron and 55% of the atoms' spin on one W, its 3 nearest W (at first 2.42 Å away) move by under 0.05 Å on average. At a charge of −2, its 3 nearest W (at first 2.42 Å away) move by under 0.05 Å on average.", "These energies put the crystal 13 meV per atom above its competing phases of other formulas, which is within the functional's error, so it is taken as level with them, which narrows the chemical potentials' range or fixes them.", "At a charge of −1 the defect can capture a hole from the valence-band top, which frees 0.96 eV. The atoms then move, by 1.8 amu^½ Å in mass-weighted distance, and give 0.10 eV to phonons, so the emission peaks at 0.87 eV. By the forces that set off that motion, the phonons' mean energy is 22 meV, and so the Huang–Rhys factor is 4.3. That makes the band 0.11 eV wide at half its height in the cold, and 0.17 eV at 300 K. The two states' parabolas cross 1.9 eV up, which is the classical barrier to capture without light. Any error in HSE06's gap passes into these energies. Stiff modes rule the phonons' mean energy, so the Huang–Rhys factor is a lower bound. In our tests in GaN, this method's emission peaks were 0.15 to 0.9 eV too low.", "That near the conduction-band bottom, and at so high a charge, (−1/−2) may not lie in the gap at all, given the error of the correction for the cell's size.", "The level (−1/−2) lies inside r²SCAN's own conduction band, and would leave the gap if it moved with that edge to HSE06's. The charge −1 is stable by only 0.09 eV, which is within this method's error, so it may not be stable at all.", "The remaining notes are on the crystal's structure and ground state.", "At its size, the gap in r²SCAN+rVV10 is typically 20 to 40% too narrow, by our tests, and can be under half the real one."]}, "run_times": {"this_property": ["Our DFT code, r²SCAN single point, 2 runs (12 atoms): 7 s (49 k-points) and 13 s (225 k-points) on 4 vCPUs (AMD EPYC).", "Our DFT code, r²SCAN single point with band energies (12 atoms, 144 k-points, bands at 122 k-points): 13 s on 16 vCPUs (AMD EPYC).", "Our DFT code, r²SCAN single point with band energies, 2 runs (12 atoms, 144 k-points): 8 s (bands at 4 k-points) and 9 s (bands at 21 k-points) on 4 vCPUs (AMD EPYC).", "Our DFT code, HSE06 single point with band energies (12 atoms, 144 k-points, bands at 2 k-points): 3.6 min on 16 vCPUs (AMD EPYC).", "Our DFT code, HSE06 single point (12 atoms, 144 k-points): 96 s on 16 vCPUs (AMD EPYC).", "Our DFT code, r²SCAN DFPT Γ-point phonons, permittivity and Born charges with their ground state (12 atoms, 144 k-points, further k-points of its own for the field's response): 68 s on 16 vCPUs (AMD EPYC).", "pydefect, finite-size charge corrections, 11 runs: 2 to 4 s each on 4 vCPUs, summing to 26 s.", "Its runs, timed or not, include those on the perfect crystal, and any on an element, but not those behind its hull of competing phases."]}}